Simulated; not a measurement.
{"formula": "Sc8AsTe4Se3", "space_group": "R-3m", "property": "plasma frequency and Fermi velocity", "method": {"name": "r²SCAN", "program": "The DFT code and BoltzTraP2 26.3.1", "known_error": "In our tests on 28 metals, its plasma frequencies missed the measured ones by 13% in the median and were mostly too high, most of all in the magnets Fe and FeSn, at 1.7 and 2.6 times the measured."}, "notes": ["BoltzTraP2 interpolated the bands from 489 irreducible k-points. The sums over the Fermi surface are at 300 K, without spin–orbit coupling. The plasma frequency is Drude's, unscreened. All electrons are taken to have one mean free path λ, which isn't calculated. Correlations that make electrons heavier are left out."], "structure": {"cell": {"a": 7.979, "c": 19.931}, "sites": [["Sc", "6c", 0, 0, 0.2628], ["Sc", "18h", 0.1634, 0.8366, 0.0703], ["As", "3a", 0, 0, 0], ["Te", "3b", 0, 0, 0.5], ["Te", "9d", 0.5, 0, 0.5], ["Se", "9e", 0.5, 0, 0]], "relaxed_in": "r²SCAN", "starting_structure": "a calculated one from the Alexandria database"}, "values": {"plasma_frequency_eV": 2.84, "rms_fermi_velocity_1e5_m_per_s": 3.9, "resistivity_times_mean_free_path_1e-16_ohm_m2": 25.9, "lowest_plasma_frequency_eV": 1.99, "highest_plasma_frequency_eV": 3.19, "resistivity_times_mean_free_path_along_best_axis_1e-16_ohm_m2": 21.0, "resistivity_times_mean_free_path_along_worst_axis_1e-16_ohm_m2": 48.3}, "ground_state": {"method": "r²SCAN", "program": "dft", "energy_above_hull_meV_per_atom": 47, "magnetic_order": "none"}, "notes_on_the_results": {"notes": ["The plasma frequency is 3.19 eV in the ab plane and 1.99 along c, with a root mean square of 2.84. On their own k-mesh, these sums have 0.47 states per eV and atom at the Fermi level.", "The resistivity times λ is 21.0 × 10⁻¹⁶ Ω m² in the ab plane and 48.3 along c, with a harmonic mean of 25.9."]}, "run_times": {"this_property": ["r²SCAN single point with band energies, 7 runs (16 atoms, 5×5×5 k-mesh): from 12 s (bands at 32 k-points) to 49 s (bands at 320 k-points) on 16 vCPUs (AMD EPYC), summing to 3.7 min.", "BoltzTraP2, band interpolation and Boltzmann transport, 4 runs (16 atoms, 8 bands): from 2 s (32 irreducible k-points) to 5 s (489 irreducible k-points) on 4 vCPUs (AMD EPYC), summing to 12 s.", "Together these used 60 vCPU-minutes."]}}